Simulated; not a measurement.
{"formula": "Mo3Se4S2", "space_group": "P3m1", "property": "piezoelectric response", "method": {"name": "r²SCAN+rVV10, from the Berry phases and stresses of strained cells, the Born charges and the vibrations at Γ, at 0 K, with the response to a field in r²SCAN", "program": "dft", "known_error": "In our tests of r²SCAN on three crystals like wurtzite, d₃₃ was 2 to 20% from the measured one, and a soft crystal's coefficients, or those whose electrons' and atoms' parts largely cancel, can be much further off."}, "notes": ["The coefficients are the independent ones of one domain, in Voigt's notation, with x along a and y in the plane of a and b. e is for a held strain, and d for a free crystal. Both change sign in the inverted crystal."], "caution": "Some of these results are doubtful; see the notes after them.", "structure": {"cell": {"a": 3.258, "c": 19.924}, "sites": [["Mo", "1a", 0, 0, 0], ["Mo", "1a", 0, 0, 0.3496], ["Mo", "1b", "1/3", "2/3", 0.6691], ["Se", "1a", 0, 0, 0.5852], ["Se", "1a", 0, 0, 0.7532], ["Se", "1b", "1/3", "2/3", 0.084], ["Se", "1b", "1/3", "2/3", 0.916], ["S", "1b", "1/3", "2/3", 0.2729], ["S", "1b", "1/3", "2/3", 0.4265]], "relaxed_in": "r²SCAN+rVV10", "starting_structure": "a calculated one from the Alexandria database"}, "values": {"largest_longitudinal_e_C_per_m2": null, "largest_longitudinal_d_pC_per_N": null, "largest_shear_d_pC_per_N": null, "size_of_hydrostatic_d_pC_per_N": null, "largest_longitudinal_g_mV_m_per_N": null, "largest_thickness_coupling_k2_percent": null, "largest_shear_thickness_coupling_k2_percent": null, "largest_clamped_film_e31f_C_per_m2": null, "largest_harvesting_figure_GPa": null, "e_C_per_m2": null, "d_pC_per_N": null}, "ground_state": {"method": "r²SCAN+rVV10", "program": "dft", "energy_above_hull_meV_per_atom": 20, "magnetic_order": "none"}, "notes_on_the_results": {"notes": ["No reliable coefficients were found. With the atoms free, the lowest eigenvalue of the elastic constants, which counts a shear's constant twice, is −380.2 GPa, and still −14.0 GPa with the vibrations and strains stiffened by their likely error, so in this method the structure is mechanically unstable. The lowest eigenvalue belongs to the strain ε₄, with x along a and y in the plane of a and b. What the strained cells gave in r²SCAN+rVV10 follows. Those numbers are for a cell that is held in this shape, and don't count as results. Elastic constants, with the atoms free and no field: C₁₁ = 195, C₁₂ = 47.7, C₁₃ = 8.8, C₃₃ = 42.1, C₄₄ = −190 and C₁₄ = −0.5 GPa. Piezoelectric stress coefficients, with x along a and y in the plane of a and b: e₁₅ = 0.05, e₂₂ = −0.17, e₃₁ = 0.00 and e₃₃ = −0.01 C/m².", "The lowest vibration at Γ, at 5 cm⁻¹, is too near zero to tell whether the crystal would distort.", "The remaining notes are on the crystal's structure and ground state.", "The crystal lies 20 meV per atom above another structure of this formula, one from our own calculations in space group Cmcm.", "At its size, the gap in r²SCAN+rVV10 is typically 20 to 40% too narrow, by our tests, and can be under half the real one."]}, "run_times": {"this_property": ["r²SCAN+rVV10 finite-difference Γ-point phonons with their ground state (9 atoms, 288 k-points): 1.7 min on 16 vCPUs (AMD EPYC).", "r²SCAN DFPT permittivity and Born charges with their ground state (9 atoms, 288 k-points, further k-points of its own for the field's response): 33 s on 16 vCPUs (AMD EPYC).", "r²SCAN+rVV10 single point with Berry-phase polarisation (9 atoms, 588 k-points): 24 s on 4 vCPUs (AMD EPYC).", "r²SCAN+rVV10 single point with Berry-phase polarisation, 4 runs (9 atoms, 588 k-points): 17 to 26 s each on 16 vCPUs (AMD EPYC), summing to 83 s.", "Together these used 60 vCPU-minutes."]}}